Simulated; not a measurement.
{"formula": "ThHBr2", "space_group": "R3m", "property": "band gap", "method": {"name": "HSE06, without phonons or spin–orbit coupling", "program": "dft", "known_error": "In our tests HSE06 left no gap in two magnets that are measured to have one of about 1 eV or more."}, "notes": ["The calculation keeps the crystal's symmetry, so it could miss a gap that needs orbitals or charges to order, or atoms to pair.", "The remaining notes are on the crystal's structure and ground state.", "r²SCAN+rVV10 can choose the wrong magnetic order, or give one to a crystal that really has none."], "structure": {"cell": {"a": 3.89, "c": 22.243}, "sites": [["Th", "3a", 0, 0, 0], ["H", "3a", 0, 0, 0.3334], ["Br", "3a", 0, 0, 0.5705], ["Br", "3a", 0, 0, 0.7628]], "relaxed_in": "r²SCAN+rVV10", "starting_structure": "a guess, made by putting other elements into a known structure and scaling its cell"}, "values": {"band_gap_eV": 0.0, "sizes_of_the_largest_moments_within_atomic_spheres_μB": {"Th": 0.23}}, "ground_state": {"method": "r²SCAN+rVV10", "program": "dft", "energy_above_hull_meV_per_atom": 67, "band_gap_eV": 0.08, "band_gap_with_spin_orbit_eV": 0.0, "magnetic_order": "antiferromagnetic"}, "notes_on_the_results": {"notes": ["The bands touch, cross or nearly do, so any gap is under 0.05 eV.", "The band edges aren't followed once the gap has closed, so how far the bands overlap or have crossed is unknown.", "The remaining notes are on the crystal's structure and ground state.", "The crystal's relaxation began in space group Cm with 4 atoms in the primitive cell, and ended within 0.03 Å of the higher symmetry of space group R3m."]}, "run_times": {"this_property": ["HSE06 single point with band energies (8 atoms, 48 k-points, bands at 4 k-points, spin-polarised): 32 s on 16 vCPUs (Intel Xeon)."]}}